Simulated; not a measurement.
{"case": "B in place of Ge or Si at the interface of CoSi₂(001) on Si₀.₅Ge₀.₅(001)", "method": "The results below are calculated by density functional theory, and not measured. Each follows the name of its functional. The learned potential PET-MAD relaxed 292 starting structures. From its lowest and displacements of the best, r²SCAN in our DFT code (PAW, 500 eV, Gaussian smearing of 0.1 eV) relaxed 28 to 0.02 eV/Å on a shifted 3×3 k-mesh, and gave the listed sites' values on 5×5. The slab has a dipole correction. Its two ends are held, at the distance that PET-MAD's relaxation or else the clean cell gave, unless r²SCAN's stress across it was over 0.3 GPa and so reset that. HSE06, also in our DFT code, ran on the whole cell at r²SCAN's structures. Its value is its difference from r²SCAN on 3×3, added to r²SCAN's. Taking that on 2×2 instead moves the energies and shifts that are given by up to 0.11 eV. For 4 of HSE06's sites our DFT code warned that a state with a gap or unpaired electrons might lie lower, which wasn't pursued. Band edges are the bulk crystal's in the same functional, placed in the cell by the potential at its atoms. For the lower density, only each region's lowest site, and any undistorted rival of a distorted one, were relaxed again by r²SCAN in a wider cell, with spin where they had it and values on 3×3. The meshes leave a change of under about 0.03 eV between the densities unresolved. A site has spin only where a moment is given. Nothing has spin–orbit coupling.", "check_against_measurements": "This method failed its check against measurements: r²SCAN missed 14 segregation and partition energies at silicides and germanides by 0.46 eV (root mean square), against 0.28 eV for guessing zero, though nearly all of those rest on one study each and about half weren't at equilibrium. Its shifts at the lowest site missed 22 measured changes in the effective barrier, mostly at unknown densities of dopant, by 0.26 eV, against 0.29 eV for guessing no change, and had the right sign for only 11 of the 15 that were 0.1 eV or more. No measurement tested the segregation energy from the semiconductor's interior, which site is lowest, the barriers themselves, or any value in HSE06 or at the lower density.", "numerical_checks": "In 24 cases at contacts, r²SCAN single points in VASP came within 0.08 eV of our DFT code's for one segregation energy each and any shift, and a finer k-mesh moved those by up to 0.04 eV. A longer search found no lower site for that energy but for a form of Se in Si that only a dense sheet can take. A slab thinner by a fifth moved four dopants' energies at one contact by up to 0.07 eV from the semiconductor's interior and 0.13 eV from the metal's.", "limits": "This is one ordered interface at 0 K, with one dopant atom in each cell. It has no steps, dislocations, vacancies, clusters or second phases, which can dominate a real sample, and nothing tests whether so much of the dopant would dissolve.", "interface": "Calculated figures here are r²SCAN's, unless another method is named. CoSi₂ (fluorite type, space group Fm-3m, with a = 5.32 Å before straining) is laid with its (001) face on Si₀.₅Ge₀.₅(001), and its [1 0 0] direction along the semiconductor's [1 0 0]. The semiconductor has r²SCAN's own lattice, and the contact is strained to fit it, by +4.4% both along that direction and across it. That leaves it under a mean tension of 6.9 GPa, which a relaxed film lacks. That stress lowers a dopant's energy inside the contact by about 0.21 eV for each 5 Å³ that it adds, and does the opposite for one that shrinks the crystal. The SiGe is an ordered stand-in for the random alloy, in which every atom has two Si and two Ge neighbours. The Si₀.₅Ge₀.₅ ends in a plane of 2 Si and 2 Ge. The next plane has 2 Si, and the one over it 8 Si. At the interface, 2 Si lie off the contact's own sites, and are counted with it. The bonds from the semiconductor to the contact, up to 1.2 times the sum of the covalent radii, are 4 Si–Si of 2.29 to 2.39 Å and 4 Ge–Si of 2.34 to 2.42 Å. The slab has 29 Å of the semiconductor under 14 Å of the contact. The contact's far face is held on the strained crystal's sites, and is bare. Hydrogen closes every bond of the semiconductor's far face. The learned potential PET-MAD searched over where each crystal ends and how the two lie, with single atoms of Co and Si added or removed, and r²SCAN relaxed 10 of its lowest structures. The lowest of those was taken. Short anneals with that potential then found no lower arrangement of the same atoms. The search may have missed a lower structure, and kept only abrupt ones, so any mixing or further reaction of the two crystals is left out. The structure wasn't compared with a measured one.", "definitions": "The segregation energy is that of the cell with B on the lowest site found at the interface, less that with it on the lowest found in one side's interior, both in place of Ge or Si. It is negative where the dopant prefers the interface, which reaches from about 3.9 Å under the boundary to 3.8 Å over it. The boundary is the height at which Si₀.₅Ge₀.₅, below, meets CoSi₂. The energies in sites count from that lowest site at the interface. Every cell is neutral and has one dopant, so in an interior too the dopants form a sheet. Its carriers can pass to the other side, 1 to 2 nm away, so that reference isn't a bulk crystal's at a set Fermi level. The shift is the doped cell's barrier for electrons less the clean cell's, from the electrostatic potential at the deep atoms of each side, so that it includes any band bending in the first 1 to 2 nm. The barrier for holes changes by as much the other way. A barrier lies between the Fermi level and a band edge of bulk Si₀.₅Ge₀.₅, and is negative where the Fermi level is in that band. B was also tried in place of Co or as an interstitial, with DFT only where the potential put that near the lowest. Sites that replace different atoms are compared at the chemical potentials that the crystals Si, Ge and CoSi₂ set.", "warnings": ["In r²SCAN the fit leaves CoSi₂ under a mean tension of 6.9 GPa, which can move a misfitting dopant's energy there by tenths of an eV from a relaxed film's.", "Some of these results are doubtful; see the notes after them."], "dopant_density_in_1e14_per_cm2": 1.62, "segregation_energy_eV": {"from the interior of Si₀.₅Ge₀.₅": {"r2SCAN": -0.89, "HSE06": -0.97}, "from the interior of CoSi₂": {"r2SCAN": -1.85, "HSE06": -1.73}}, "electron_barrier_shift_eV": {"r2SCAN": 0.25, "HSE06": 0.35}, "lowest_site_at_the_interface": {"relaxed_in": "r2SCAN", "place": "the first atomic layer of CoSi₂", "sort": "in place of Si", "height_over_the_boundary_A": 0.7, "neighbours": "3 Si at 2.00 to 2.07 Å and 1 Ge at 2.06 Å", "replaces_atom": 101}, "partition_energy_eV": {"inside CoSi₂ less inside Si₀.₅Ge₀.₅": {"r2SCAN": 0.96, "HSE06": 0.76}}, "barriers_eV": {"r2SCAN": {"clean": {"for electrons": 0.4, "for holes": 0.2}, "doped": {"for electrons": 0.65, "for holes": -0.05}}, "HSE06": {"clean": {"for electrons": 0.59, "for holes": 0.34}, "doped": {"for electrons": 0.94, "for holes": -0.01}}}, "at_a_lower_density_in_r2SCAN": {"dopant_density_in_1e14_per_cm2": 0.81, "segregation_energy_eV": {"from the interior of Si₀.₅Ge₀.₅": -0.75, "from the interior of CoSi₂": -1.95}, "electron_barrier_shift_eV": 0.14, "neighbours_at_the_interface": "3 Si at 2.00 to 2.08 Å and 1 Ge at 2.07 Å"}, "over_all_sorts_of_site_in_r2SCAN": {"lowest_sort": {"at the interface": "in place of Si", "inside Si₀.₅Ge₀.₅": "in place of Si", "inside CoSi₂": "in place of Co"}, "segregation_energy_eV": {"from the interior of Si₀.₅Ge₀.₅": -0.89, "from the interior of CoSi₂": -0.38}, "electron_barrier_shift_eV": 0.25}, "sites": [{"relaxed_in": "r2SCAN", "place": "the interior of Si₀.₅Ge₀.₅", "sort": "in place of Si", "height_over_the_boundary_A": -15.7, "neighbours": "2 Si at 2.09 to 2.10 Å and 2 Ge at 2.15 Å", "replaces_atom": 44, "counts_as_the_interface": false, "energy_eV": {"r2SCAN": 0.89, "HSE06": 0.97}, "raises_the_upper_ends_levels_against_the_lowers_by_eV": {"r2SCAN": -0.4}}, {"relaxed_in": "r2SCAN", "place": "the interior of Si₀.₅Ge₀.₅", "sort": "in place of Ge", "height_over_the_boundary_A": -15.7, "neighbours": "2 Si at 2.09 Å and 2 Ge at 2.16 Å", "replaces_atom": 46, "counts_as_the_interface": false, "energy_eV": {"r2SCAN": 0.92}, "raises_the_upper_ends_levels_against_the_lowers_by_eV": {"r2SCAN": -0.42}}, {"relaxed_in": "r2SCAN", "place": "the seventh atomic layer of Si₀.₅Ge₀.₅", "sort": "in place of Ge", "height_over_the_boundary_A": -8.8, "neighbours": "2 Si at 2.09 to 2.10 Å and 2 Ge at 2.16 Å", "replaces_atom": 56, "counts_as_the_interface": false, "energy_eV": {"r2SCAN": 0.86}, "raises_the_upper_ends_levels_against_the_lowers_by_eV": {"r2SCAN": -0.31}}, {"relaxed_in": "r2SCAN", "place": "the third atomic layer of Si₀.₅Ge₀.₅", "sort": "in place of Si", "height_over_the_boundary_A": -3.2, "neighbours": "2 Si at 2.08 Å and 2 Ge at 2.15 to 2.18 Å", "replaces_atom": 79, "counts_as_the_interface": true, "energy_eV": {"r2SCAN": 0.67, "HSE06": 0.72}, "electron_barrier_shift_eV": {"r2SCAN": 0.31, "HSE06": 0.44}}, {"relaxed_in": "r2SCAN", "place": "the first atomic layer of Si₀.₅Ge₀.₅", "sort": "in place of Ge", "height_over_the_boundary_A": -0.4, "neighbours": "3 Si at 1.97 to 2.07 Å and 1 Ge at 2.15 Å", "replaces_atom": 84, "counts_as_the_interface": true, "energy_eV": {"r2SCAN": 0.13, "HSE06": 0.13}, "electron_barrier_shift_eV": {"r2SCAN": 0.28, "HSE06": 0.42}}, {"relaxed_in": "r2SCAN", "place": "the first atomic layer of Si₀.₅Ge₀.₅", "sort": "in place of Si", "height_over_the_boundary_A": -0.4, "neighbours": "3 Si at 1.98 to 2.08 Å and 1 Ge at 2.14 Å", "replaces_atom": 83, "counts_as_the_interface": true, "energy_eV": {"r2SCAN": 0.19}, "electron_barrier_shift_eV": {"r2SCAN": 0.27}}, {"relaxed_in": "r2SCAN", "place": "the first atomic layer of CoSi₂", "sort": "in place of Si", "height_over_the_boundary_A": 0.7, "neighbours": "3 Si at 2.00 to 2.07 Å and 1 Ge at 2.06 Å", "replaces_atom": 101, "counts_as_the_interface": true, "energy_eV": {"r2SCAN": 0.0, "HSE06": 0.0}, "electron_barrier_shift_eV": {"r2SCAN": 0.25, "HSE06": 0.35}}, {"relaxed_in": "r2SCAN", "place": "the second atomic layer of CoSi₂", "sort": "in place of Si", "height_over_the_boundary_A": 2.3, "neighbours": "4 Si at 2.10 to 2.25 Å and 2 Co at 2.10 to 2.12 Å", "replaces_atom": 94, "counts_as_the_interface": true, "energy_eV": {"r2SCAN": 0.63}, "electron_barrier_shift_eV": {"r2SCAN": 0.09}}, {"relaxed_in": "r2SCAN", "place": "the interior of CoSi₂", "sort": "in place of Co", "height_over_the_boundary_A": 8.2, "neighbours": "8 Si at 2.31 to 2.38 Å", "replaces_atom": 131, "counts_as_the_interface": false, "energy_eV": {"r2SCAN": 0.38}}, {"relaxed_in": "r2SCAN", "place": "the interior of CoSi₂", "sort": "in place of Si", "height_over_the_boundary_A": 9.4, "neighbours": "4 Co at 2.04 to 2.31 Å", "replaces_atom": 135, "moved_off_that_site_A": 0.5, "counts_as_the_interface": false, "energy_eV": {"r2SCAN": 1.85, "HSE06": 1.73}}], "change_in_an_electrons_potential_energy": {"about": "In r²SCAN, with the dopant on that lowest site: the median over the other atoms in slices of 4 Å, against the deep atoms of Si₀.₅Ge₀.₅.", "height_over_the_boundary_A": [-29, -25, -22, -19, -14, -10, -6, -2, 2, 6, 10, 13], "eV": [0.0, 0.0, 0.0, 0.0, 0.0, 0.01, 0.02, 0.08, -0.14, -0.23, -0.25, -0.25]}, "structures": {"about": "Cartesian positions in Å, both relaxed in r²SCAN. The doped one has the lowest site at the interface, and began from PET-MAD's relaxed structure. Atoms count from 1.", "cell": [[5.5488, 5.5488, 0.0], [-5.5488, 5.5488, 0.0], [0.0, 0.0, 58.5218]], "boundary_z": 37.38, "held_atoms": [1, 2, 3, 5, 17, 18, 19, 21, 33, 34, 35, 36, 37, 38, 39, 40, 140, 141, 142, 148, 149, 150, 156, 157, 158, 164, 165, 166], "clean": ["Si -1.168 4.295 7.867", "Ge 1.553 7.168 7.828", "Si -0.082 8.240 9.183", "Si -1.411 6.861 10.554", "Ge -2.792 5.506 9.125", "Ge 1.311 9.671 10.528", "Si 5.502 5.513 11.938", "Si -1.378 9.678 13.321", "Ge -2.764 8.304 11.919", "Ge 1.336 1.368 13.312", "Si -0.050 2.745 14.710", "Si 4.167 6.909 16.096", "Ge 2.784 5.526 14.701", "Ge 1.335 4.140 16.093", "Si -0.050 5.525 17.485", "Ge 2.783 8.302 17.483", "Si -1.167 9.845 7.867", "Ge 1.554 1.619 7.828", "Si -0.081 2.692 9.183", "Si 4.139 6.861 10.554", "Ge 2.757 5.506 9.125", "Ge 1.312 4.122 10.528", "Si -0.046 5.514 11.938", "Si -1.378 4.130 13.321", "Ge 2.785 8.304 11.919", "Ge 1.336 6.917 13.312", "Si -0.050 8.294 14.710", "Si -1.382 6.909 16.096", "Ge -2.765 5.526 14.701", "Ge 1.335 9.689 16.093", "Si 5.499 5.525 17.485", "Ge -2.765 8.302 17.483", "H -0.083 5.286 7.658", "H -1.570 3.881 6.498", "H 1.099 6.715 6.441", "H 2.569 8.284 7.572", "H -1.569 9.432 6.498", "H -0.082 10.836 7.658", "H 2.572 2.734 7.573", "H 1.099 1.168 6.441", "Si -1.381 4.140 18.874", "Ge 1.334 6.916 18.873", "Si -0.050 8.304 20.263", "Si -1.382 6.918 21.651", "Ge -2.766 5.530 20.262", "Ge 1.334 9.693 21.653", "Si 5.498 5.534 23.042", "Si -1.382 9.697 24.431", "Ge -2.765 8.307 23.041", "Ge 1.333 1.373 24.431", "Si -0.049 2.764 25.820", "Si 4.166 6.925 27.204", "Ge 2.780 5.534 25.820", "Ge 1.334 4.151 27.216", "Si -0.056 5.545 28.598", "Ge -2.761 2.760 28.600", "Si -1.381 9.689 18.874", "Ge 1.334 1.367 18.873", "Si -0.050 2.755 20.263", "Si 4.167 6.918 21.652", "Ge 2.783 5.530 20.262", "Ge 1.334 4.145 21.653", "Si -0.051 5.534 23.042", "Si -1.382 4.148 24.431", "Ge 2.784 8.307 23.041", "Ge 1.333 6.922 24.431", "Si -0.049 8.313 25.820", "Si -1.383 6.925 27.204", "Ge -2.768 5.534 25.820", "Ge 1.334 9.699 27.216", "Si 5.493 5.545 28.598", "Ge -2.761 8.309 28.600", "Si -1.382 4.156 29.988", "Ge 1.332 6.929 29.989", "Si -0.039 8.332 31.377", "Si -1.385 6.933 32.724", "Ge -2.782 5.529 31.378", "Ge 1.334 9.704 32.811", "Si 5.463 5.586 34.149", "Si 4.172 4.173 35.545", "Ge -2.724 8.289 34.161", "Ge 1.326 1.393 35.547", "Si 0.040 2.882 36.912", "Ge 2.626 5.392 36.900", "Si -3.279 5.077 39.275", "Si 5.376 5.679 39.401", "Co 1.346 6.929 40.480", "Si 2.763 8.290 41.833", "Si -0.056 8.303 41.805", "Co 1.348 4.157 43.040", "Si 2.729 5.538 44.360", "Si -0.033 5.538 44.366", "Si 0.428 8.790 39.238", "Si -2.690 8.188 39.405", "Co -1.428 4.158 40.479", "Si -0.069 5.572 41.832", "Si -2.796 5.562 41.812", "Co 4.122 6.932 43.100", "Si -0.033 2.777 44.358", "Si 2.729 8.325 44.367", "Si -1.434 6.941 37.823", "Si -1.382 9.705 29.988", "Ge 1.332 1.381 29.989", "Si -0.039 2.783 31.377", "Si -1.385 1.384 32.724", "Ge 2.767 5.529 31.377", "Ge 1.334 4.155 32.811", "Si -0.085 5.586 34.149", "Si -1.376 4.173 35.545", "Ge -2.724 2.740 34.161", "Ge 1.327 6.942 35.547", "Si 0.040 8.430 36.912", "Ge -2.923 5.392 36.900", "Si 2.270 5.076 39.275", "Si -0.173 5.679 39.401", "Co 1.346 1.380 40.480", "Si -2.786 8.290 41.833", "Si -0.056 2.754 41.805", "Co 1.348 9.706 43.040", "Si -2.820 5.538 44.360", "Si 5.515 5.538 44.366", "Si 0.428 3.241 39.238", "Si 2.859 8.188 39.405", "Co 4.121 4.158 40.479", "Si 5.480 5.572 41.832", "Si 2.753 5.562 41.812", "Co -1.427 6.932 43.100", "Si -0.033 8.325 44.358", "Si 2.729 2.776 44.367", "Si 4.115 6.941 37.823", "Co -1.427 4.157 45.639", "Co 1.348 1.383 45.639", "Co 1.348 6.932 45.639", "Co 4.122 4.157 45.639", "Si -0.037 5.542 46.917", "Si -2.815 5.543 46.927", "Co 4.122 6.932 48.193", "Si -0.040 2.770 49.479", "Si 2.735 8.318 49.486", "Co 4.122 4.157 50.751", "Si 5.509 5.544 52.022", "Si 2.734 5.544 52.022", "Si 2.732 2.773 46.917", "Si -0.038 2.771 46.927", "Co 1.347 9.706 48.196", "Si -2.814 5.545 49.479", "Si 5.508 5.545 49.486", "Co 1.347 6.932 50.751", "Si 2.735 8.318 52.022", "Si -0.041 8.318 52.022", "Si 2.732 8.321 46.917", "Si -0.038 8.320 46.927", "Co 1.347 4.157 48.196", "Si 2.735 5.545 49.479", "Si -0.041 5.545 49.486", "Co 1.347 1.383 50.751", "Si 2.735 2.769 52.022", "Si -0.041 2.770 52.022", "Si 5.511 5.542 46.917", "Si 2.733 5.543 46.927", "Co -1.427 6.932 48.193", "Si -0.040 8.319 49.479", "Si 2.735 2.769 49.486", "Co -1.427 4.157 50.751", "Si -0.040 5.544 52.022", "Si -2.815 5.544 52.022"], "doped": ["Si -1.168 4.295 7.987", "Ge 1.553 7.168 7.948", "Si -0.082 8.240 9.303", "Si -1.410 6.859 10.674", "Ge -2.792 5.506 9.245", "Ge 1.312 9.669 10.648", "Si 5.502 5.510 12.058", "Si -1.379 9.674 13.441", "Ge -2.765 8.301 12.039", "Ge 1.336 1.364 13.432", "Si -0.051 2.740 14.830", "Si 4.166 6.903 16.216", "Ge 2.782 5.521 14.821", "Ge 1.333 4.134 16.213", "Si -0.052 5.518 17.606", "Ge 2.781 8.295 17.602", "Si -1.167 9.845 7.988", "Ge 1.554 1.619 7.948", "Si -0.081 2.692 9.303", "Si 4.139 6.860 10.674", "Ge 2.757 5.507 9.245", "Ge 1.312 4.121 10.648", "Si -0.047 5.511 12.058", "Si -1.379 4.126 13.441", "Ge 2.784 8.301 12.039", "Ge 1.336 6.913 13.432", "Si -0.051 8.289 14.830", "Si -1.383 6.903 16.217", "Ge -2.767 5.521 14.822", "Ge 1.333 9.683 16.213", "Si 5.497 5.518 17.605", "Ge -2.768 8.295 17.603", "H -0.083 5.286 7.778", "H -1.570 3.881 6.619", "H 1.099 6.715 6.561", "H 2.569 8.284 7.692", "H -1.569 9.432 6.619", "H -0.082 10.836 7.779", "H 2.572 2.734 7.693", "H 1.099 1.168 6.562", "Si -1.384 4.132 18.994", "Ge 1.332 6.909 18.993", "Si -0.052 8.296 20.383", "Si -1.385 6.910 21.770", "Ge -2.769 5.521 20.382", "Ge 1.331 9.685 21.773", "Si 5.495 5.523 23.164", "Si -1.387 9.685 24.552", "Ge -2.769 8.297 23.160", "Ge 1.331 1.365 24.551", "Si -0.053 2.755 25.938", "Si 4.160 6.916 27.318", "Ge 2.774 5.524 25.938", "Ge 1.327 4.141 27.336", "Si -0.058 5.530 28.727", "Ge -2.768 2.750 28.712", "Si -1.384 9.682 18.994", "Ge 1.331 1.360 18.993", "Si -0.053 2.746 20.385", "Si 4.164 6.910 21.775", "Ge 2.780 5.522 20.383", "Ge 1.331 4.136 21.772", "Si -0.055 5.525 23.161", "Si -1.386 4.141 24.551", "Ge 2.779 8.299 23.164", "Ge 1.327 6.913 24.552", "Si -0.057 8.300 25.944", "Si -1.389 6.916 27.336", "Ge -2.771 5.528 25.943", "Ge 1.328 9.690 27.331", "Si 5.486 5.535 28.710", "Ge -2.774 8.303 28.728", "Si -1.393 4.135 30.109", "Ge 1.334 6.921 30.108", "Si -0.046 8.323 31.486", "Si -1.394 6.923 32.823", "Ge -2.793 5.516 31.487", "Ge 1.324 9.694 32.920", "Si 5.477 5.545 34.304", "Si 4.160 4.108 35.661", "Ge -2.748 8.280 34.241", "Ge 1.365 1.366 35.666", "Si 0.050 2.883 36.966", "Ge 2.619 5.390 36.956", "Si -3.297 5.060 39.269", "Si 5.380 5.675 39.415", "Co 1.330 6.930 40.492", "Si 2.759 8.295 41.833", "Si -0.049 8.309 41.797", "Co 1.349 4.157 43.040", "Si 2.731 5.540 44.350", "Si -0.029 5.535 44.364", "Si 0.439 8.800 39.242", "Si -2.553 8.054 39.388", "Co -1.428 4.176 40.488", "Si -0.071 5.572 41.824", "Si -2.802 5.554 41.801", "Co 4.124 6.933 43.093", "Si -0.034 2.775 44.348", "Si 2.733 8.321 44.367", "B -1.419 6.954 38.055", "Si -1.388 9.704 30.107", "Ge 1.313 1.368 30.109", "Si -0.063 2.757 31.509", "Si -1.396 1.374 32.904", "Ge 2.775 5.534 31.507", "Ge 1.326 4.145 32.897", "Si -0.087 5.568 34.230", "Si -1.386 4.205 35.657", "Ge -2.767 2.754 34.317", "Ge 1.260 6.938 35.667", "Si -0.201 8.197 37.079", "Ge -2.665 5.645 37.064", "Si 2.222 5.024 39.304", "Si -0.307 5.817 39.388", "Co 1.366 1.379 40.488", "Si -2.784 8.287 41.824", "Si -0.049 2.761 41.775", "Co 1.349 9.706 43.057", "Si -2.819 5.538 44.358", "Si 5.512 5.543 44.366", "Si 0.474 3.285 39.270", "Si 2.855 8.191 39.418", "Co 4.124 4.141 40.492", "Si 5.485 5.568 41.832", "Si 2.749 5.556 41.784", "Co -1.426 6.931 43.112", "Si -0.033 8.325 44.357", "Si 2.727 2.779 44.364", "Si 4.117 6.940 37.855", "Co -1.424 4.156 45.637", "Co 1.347 1.385 45.637", "Co 1.349 6.930 45.637", "Co 4.121 4.158 45.637", "Si -0.036 5.541 46.919", "Si -2.816 5.542 46.928", "Co 4.122 6.932 48.192", "Si -0.039 2.770 49.481", "Si 2.736 8.318 49.482", "Co 4.122 4.157 50.751", "Si 5.509 5.544 52.022", "Si 2.734 5.544 52.022", "Si 2.731 2.774 46.919", "Si -0.038 2.771 46.926", "Co 1.347 9.706 48.196", "Si -2.814 5.544 49.481", "Si 5.508 5.546 49.482", "Co 1.347 6.932 50.751", "Si 2.735 8.318 52.022", "Si -0.041 8.318 52.022", "Si 2.732 8.322 46.918", "Si -0.037 8.322 46.928", "Co 1.348 4.157 48.195", "Si 2.734 5.544 49.481", "Si -0.039 5.544 49.481", "Co 1.347 1.383 50.751", "Si 2.735 2.769 52.022", "Si -0.041 2.770 52.022", "Si 5.512 5.542 46.918", "Si 2.734 5.543 46.927", "Co -1.427 6.932 48.191", "Si -0.039 8.319 49.480", "Si 2.734 2.771 49.481", "Co -1.427 4.157 50.751", "Si -0.040 5.544 52.022", "Si -2.815 5.544 52.022"]}, "notes_on_the_results": {"warnings": ["In r²SCAN the Fermi level of the doped cell lies at or past a band edge of Si₀.₅Ge₀.₅. Carriers then limit the shift, which depends on the method's gap and the slab's thickness.", "In HSE06 the Fermi level of the doped cell lies at or past a band edge of Si₀.₅Ge₀.₅. Carriers then limit the shift, which depends on the method's gap and the slab's thickness.", "Inside CoSi₂, r²SCAN puts B 1.47 eV lower in place of Co, so the main value from there isn't counted from its lowest site."]}, "run_times": ["r²SCAN relaxation in our DFT code, 30 runs (166 to 167 atoms): 219 to 597 s each on 16 vCPUs (AMD EPYC).", "search of the dopant's sites with the learned potential PET-MAD (166 atoms): 1,095 s on 16 vCPUs (AMD EPYC).", "r²SCAN single point in our DFT code, 30 runs (2 to 166 atoms): 5 to 554 s each on 16 vCPUs (AMD EPYC).", "HSE06 single point in our DFT code, 12 runs (166 atoms): 147 to 539 s each on 32 vCPUs (AMD EPYC).", "HSE06 single point in our DFT code, 2 runs (2 atoms): 6 to 7 s each on 16 vCPUs (AMD EPYC).", "r²SCAN relaxation in our DFT code, 5 runs (332 atoms): 211 to 754 s each on 32 vCPUs (AMD EPYC).", "r²SCAN single point in our DFT code, 4 runs (332 atoms): 198 to 581 s each on 32 vCPUs (AMD EPYC).", "r²SCAN band edges of a bulk crystal in our DFT code, 2 runs (4 atoms): 8 to 9 s each on 16 vCPUs (AMD EPYC).", "HSE06 band edges of a bulk crystal in our DFT code (4 atoms): 20 s on 16 vCPUs (AMD EPYC)."]}